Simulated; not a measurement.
{"what": "Modifying a surface, as before an etch: added HCl, on bare monoclinic HfO₂(-111)", "coverage": "14 HCl molecules in the cell, which is 10.7 per nm², or 14/3 for each (1×1) cell of the unreconstructed face", "series": "The coverage changes, through 1, 2, 4, 7, 9 and 14 in the cell.", "method": "Plane-wave PAW DFT in our DFT code, with a smooth cutoff centred on 570 eV, a Γ-centred 2×2 mesh, a dipole correction, and Gaussian smearing of 0.02 eV, extrapolated to zero. Slabs and gases were relaxed in r²SCAN+rVV10. RPBE, rev-vdW-DF2 and HSE06 are single points on the r²SCAN+rVV10 structures and lattice, and of those only rev-vdW-DF2 has dispersion. The cell keeps the untreated lattice, so a modified layer can be strained. Energies have no zero-point, thermal or spin–orbit terms, and none is a barrier. Each slab's energy had a search for lower electronic states, spin-polarised ones included (a lighter one in HSE06). Each gas is the lowest of a few shapes, in each functional's own lowest spin, which needn't be the measured ground state.", "starting_surface": "Hf₃₆O₇₂, over 131.0 Å². The slab was cut from the bulk crystal, with 3 trilayers, of which the lowest is held. Its back is bare and relaxed.", "search": "Basin hopping with short anneals, on the learned potentials PET-MAD-XS and PET-MAD-S (1.6), which have no spin, tried 9,160 structures, with the added atoms on the surface, in its bonds and beneath it. From the lowest, 200 more were tried on another learned potential. The lowest structures on like materials and with other added elements were also tried here, first on a learned potential. The surface's own atoms could move, but none was added or lost. A structure didn't count if a molecule had come off (but for a hydride that hydrogen bonds hold), if two like added atoms had bonded, if one lay among the held atoms, or if it stood over 6 Å above the starting top. DFT calculated 20 of them and relaxed 14, with PET-MAD-S choosing the optimiser's steps. The lowest in this cell needn't be the real surface's form, nor one that it can reach.", "known_errors": "This surface's values haven't been checked against measurements. On elemental metals, r²SCAN+rVV10 overbound 14 measured adatoms by a mean 12% of their bonds (0.41 eV), and RPBE erred by 5%. Against nine measured enthalpies of reactions among main-group gases, the bare electronic energies were off by a mean 2% (0.16 eV) in r²SCAN+rVV10, 8% in RPBE, 5% in rev-vdW-DF2 and 2% in HSE06. Against four of tungsten's fluorides, which also lack spin–orbit coupling, r²SCAN+rVV10 overbound by a mean 7% (0.9 eV). Removal energies haven't been checked against measurements, and aren't etch rates. They can jump by several eV between coverages, with how well the hole heals. Of about 1,600 whose remaining atoms another calculation also reached, a fifth were over 10% lower with the rest in its lowest known form. RPBE's removal energies can be far below the others'. In one test each on Si, TiN and HfO₂, relaxing the slabs in RPBE at its own volume raised them by 1, 5 and 19% (up to 0.65 eV), which closed under a fifth of that difference. A second search, twice as hard and from another seed, ended over 0.05 eV a cell above or below the first in 3 of 78 plain overlayers, and in 33 of 76 rebuilt layers. Those 33 differed by a median 3% of the mean reaction energy (0.04 eV), and four by over 10%. On the same structures and one k-point, VASP differed from our DFT code by a mean 0.7% in both 173 reaction energies (0.01 eV) and 100 removal energies (0.03 eV). Lower structures can still have been missed. A rebuilt layer's shift of levels depends on the structure that its search ended in, which all the methods share. In 76 such layers a second search moved it by a mean 22% (0.24 eV) in r²SCAN+rVV10, and by up to 2 eV, with a change of sign. It moved 78 plain overlayers' shifts by a mean 4%, and seven of those by 0.05 to 0.5 eV.", "lowest_structure_in_r²SCAN+rVV10": "Back bonds broken in the cell: 11. Added atoms that lie beneath a neighbour, other than H on N, O or a halogen: 2. Atoms other than H, N, O, S and halogens that lie over 1.2 Å from the starting places that they best match: 1 Hf (up to 5.5 Å; 1 lifted by over 1.5 Å, and at most 4.7). Still whole: 1 of the 14 HCl. New bonds among the surface's own atoms: 2 Hf–O. Formed, and still on the surface: 2 H₂O (2 bonded to an atom of the surface) and 1 H₃O⁺.", "reaction_energies_eV (negative is downhill)": [{"reaction": "HCl(g) → HCl(surface, split or whole)", "mean_from_the_starting_surface": {"r²SCAN+rVV10": -1.12, "RPBE": -0.48, "rev-vdW-DF2": -0.96, "HSE06": -0.85}, "methods_on_its_sign": "they agree", "mean_from_9_to_14_in_the_cell": {"r²SCAN+rVV10": -0.36, "RPBE": -0.18, "rev-vdW-DF2": -0.34, "HSE06": -0.23}}], "taking_off_an_atom": {"about": "The energy to take one atom of the surface into the gas, alone or with ligands from within 5 Å. PET-MAD-S ranked up to 12 unlike atoms that have enough within that reach, mostly with only their own and the nearest others, and DFT relaxed what the easiest of those left behind. That had no further search, so each value is an upper bound on its reaction's energy in this cell. A lone atom was taken from a modified site. Bonds and moves are net changes, since a like atom can drop into the hole. Only these products were tried.", "from_this_surface": [{"leaves_as": "H₂O(g)", "its_unpaired_electrons_in_r²SCAN+rVV10": 0, "energy_eV": {"r²SCAN+rVV10": 0.94, "RPBE": 0.55, "rev-vdW-DF2": 0.86, "HSE06": 0.7}, "methods_on_the_sign": "they agree", "bonds_cut": {"Hf–O": 1, "O–H": 1, "Cl–H": 1}, "net_bonds_gained_by_the_rest": {"Hf–Cl": 2, "Cl–H": 1}, "its_ligands": "It had 2 of its 2 ligands, but by the net change it left 1 of those behind, and took 1 from other atoms.", "atoms_tried": 3, "largest_move_of_the_rest_Å": 2.36}, {"leaves_as": "HfCl₄(g)", "its_unpaired_electrons_in_r²SCAN+rVV10": 0, "energy_eV": {"r²SCAN+rVV10": 1.56, "RPBE": -0.05, "rev-vdW-DF2": 1.29, "HSE06": 0.75}, "methods_on_the_sign": "they disagree, though the two with dispersion agree", "bonds_cut": {"Hf–Cl": 2}, "net_bonds_gained_by_the_rest": {"Cl–H": 1, "O–H": -1}, "its_ligands": "It had 4 of its 4 ligands already.", "atoms_tried": 1, "largest_move_of_the_rest_Å": 1.45}]}, "the_modified_layer": {"about": "All in r²SCAN+rVV10, as means over each group. For the surface's own atoms, two numbers are the values before and after the modification. Bonds are judged by distance. A back bond joins two of the starting surface's atoms, other than H and terminal groups, and counts as broken once it's 25% longer or another atom has gone into it. ICOHP (more negative for a stronger covalent bond, and not a bond energy) and the bond order ICOBI come from our DFT code's own, still provisional projection, and compare only between bonds of the same elements. Bader's charges are left out where their basins are in doubt. Löwdin's depend on the projection, and show only trends.", "added_atoms": [{"atoms": "9 Cl, bonded to 1 Hf", "height_over_those_Å": 1.58, "Bader_charge_e": -0.66, "Löwdin_charge_e": -0.35, "Cl–Hf": {"length_Å": 2.456, "range_Å": [2.31, 2.58], "ICOHP_eV": -4.63, "ICOBI": 0.76}}, {"atoms": "2 Cl, bonded to 2 Hf", "height_over_those_Å": 1.86, "Bader_charge_e": -0.66, "Löwdin_charge_e": -0.23, "Cl–Hf": {"length_Å": 2.556, "range_Å": [2.45, 2.72], "ICOHP_eV": -3.58, "ICOBI": 0.53}}, {"atoms": "1 Cl, bonded to 1 H", "height_over_those_Å": -0.36, "Bader_charge_e": -0.37, "Löwdin_charge_e": -0.2, "Cl–H": {"length_Å": 1.305, "ICOHP_eV": -7.55, "ICOBI": 0.85}}, {"atoms": "1 Cl, bonded to 1 Hf, with at least one of those over 0.6 Å above it", "height_over_those_Å": -1.44, "Bader_charge_e": -0.7, "Löwdin_charge_e": -0.4, "Cl–Hf": {"length_Å": 2.569, "ICOHP_eV": -3.4, "ICOBI": 0.51}}, {"atoms": "1 Cl, bonded to 2 Hf, with at least one of those over 0.6 Å above it", "height_over_those_Å": 0.04, "Bader_charge_e": -0.71, "Löwdin_charge_e": -0.35, "Cl–Hf": {"length_Å": 2.618, "range_Å": [2.56, 2.67], "ICOHP_eV": -3.14, "ICOBI": 0.44}}, {"atoms": "13 H, bonded to 1 O", "height_over_those_Å": 0.43, "Bader_charge_e": 0.64, "Löwdin_charge_e": 0.4, "H–O": {"length_Å": 0.987, "range_Å": [0.97, 1.03], "ICOHP_eV": -8.75, "ICOBI": 0.7}}, {"atoms": "1 H, bonded to 1 Cl", "height_over_those_Å": 0.36, "Bader_charge_e": 0.35, "Löwdin_charge_e": 0.26, "H–Cl": {"length_Å": 1.305, "ICOHP_eV": -7.55, "ICOBI": 0.85}}], "lowest_and_highest_added_atom_over_the_starting_top_Å": [-2.05, 5.79], "mean_distance_to_the_nearest_like_added_atom_Å": {"H": 2.14, "Cl": 3.39}, "the_surface's_atoms": [{"atoms": "8 Hf, bonded to 1 Cl of the added atoms", "rise_Å": -0.04, "Bader_charge_e": [2.69, 2.7], "change_of_Löwdin_charge_e": -0.08, "back_bonds_an_atom": {"before": 6.4, "kept": 5.9, "broken": 0.5}, "kept_back_bonds": {"to": "O", "length_Å": [2.16, 2.132], "ICOHP_eV": [-4.35, -4.51], "ICOBI": [0.54, 0.535]}}, {"atoms": "1 Hf, bonded to 2 Cl of the added atoms", "rise_Å": 0.1, "Bader_charge_e": [2.69, 2.68], "change_of_Löwdin_charge_e": -0.12, "back_bonds_an_atom": {"before": 6.0, "kept": 5.0, "broken": 1.0}, "kept_back_bonds": {"to": "O", "length_Å": [2.171, 2.137], "ICOHP_eV": [-4.33, -4.46], "ICOBI": [0.541, 0.539]}}, {"atoms": "1 lifted Hf, bonded to 6 Cl of the added atoms", "rise_Å": 4.74, "Bader_charge_e": [2.69, 2.47], "change_of_Löwdin_charge_e": -0.45, "back_bonds_an_atom": {"before": 6.0, "kept": 0.0, "broken": 6.0}}, {"atoms": "6 O, bonded to 1 H of the added atoms", "rise_Å": 0.01, "Bader_charge_e": [-1.35, -1.32], "change_of_Löwdin_charge_e": 0.06, "back_bonds_an_atom": {"before": 3.0, "kept": 2.3, "broken": 0.7}, "kept_back_bonds": {"to": "Hf", "length_Å": [2.13, 2.155], "ICOHP_eV": [-4.78, -4.17], "ICOBI": [0.607, 0.481]}}, {"atoms": "2 O, bonded to 2 H of the added atoms", "rise_Å": 0.77, "Bader_charge_e": [-1.25, -1.27], "change_of_Löwdin_charge_e": 0.04, "back_bonds_an_atom": {"before": 2.0, "kept": 0.0, "broken": 2.0, "new": {"Hf": 1.0}}}, {"atoms": "1 lifted O, bonded to 3 H of the added atoms", "rise_Å": 3.26, "Bader_charge_e": [-1.25, -1.2], "change_of_Löwdin_charge_e": 0.17, "back_bonds_an_atom": {"before": 2.0, "kept": 0.0, "broken": 2.0}}], "broken_back_bonds_in_the_cell": 11, "held_by_hydrogen_bonds_alone": {"H₃O⁺": 1, "HCl": 1}}, "levels_eV": {"about": "The edges are the highest filled and lowest empty levels on the mesh, from the vacuum over the top face. The whole slab's are often states of its untreated back, so the upper half's take only levels with a third or more of their weight above about the starting slab's middle, and can jump by 1 eV or more as a level crosses that share. They are a thin slab's, which may be surface states, and aren't the bulk's ionisation energy or electron affinity.", "edges": {"r²SCAN+rVV10": {"before": {"whole_slab": [-6.84, -2.36], "upper_half": [-6.84, -2.36]}, "after": {"whole_slab": [-8.27, -4.52], "upper_half": [-8.27, -4.52]}}, "HSE06": {"before": {"whole_slab": [-7.53, -1.91], "upper_half": [-7.53, -1.91]}, "after": {"whole_slab": [-8.87, -4.18], "upper_half": [-8.87, -4.18]}}}, "rise_of_the_vacuum_level_over_the_held_atoms'_potential": {"r²SCAN+rVV10": 2.02, "RPBE": 2.05, "rev-vdW-DF2": 1.86, "HSE06": 2.14}}, "other_structures": {"others_that_r²SCAN+rVV10_relaxed_to_within_0.01_to_0.2_eV_a_cell": 4, "some_with_other_sites_or_bonds (which needn't be the next lowest)": [{"r²SCAN+rVV10_energy_above_this_one_eV_a_cell": 1.08, "added_atoms": "7 Cl bonded to 1 Hf; 7 H bonded to 1 Cl; 7 H bonded to 1 O; 5 Cl bonded to 1 H; 2 Cl bonded to 1 H and 1 Hf. Broken bonds of the surface's own: 0."}]}, "structure": {"about": "Relaxed in r²SCAN+rVV10, in Cartesian Å, and without its 43 deepest atoms.", "cell": [[11.87, 0.0, 0.0], [-4.945, 11.033, 0.0], [0.0, 0.0, 28.0]], "added": ["Cl -1.68 5.12 16.56", "Cl -0.56 8.36 15.42", "Cl 1.10 5.43 14.41", "Cl 8.32 7.06 14.27", "H 7.32 5.42 14.13", "H 2.70 7.04 13.92", "H 7.94 4.04 13.67", "Cl 3.78 7.68 13.57", "H 6.36 4.26 13.39", "Cl 9.94 4.27 13.17", "Cl -1.43 10.85 12.39", "H 1.45 5.64 12.26", "Cl 4.46 3.58 12.25", "Cl -0.63 7.26 12.20", "Cl 5.47 10.53 12.17", "H -2.98 9.56 12.06", "H 7.29 9.53 11.97", "H 2.91 5.12 11.95", "Cl 7.61 2.19 11.91", "H 3.79 9.02 11.40", "Cl 6.62 6.27 11.38", "H 3.05 1.77 11.36", "Cl 0.47 2.57 11.34", "Cl 1.32 9.94 11.32", "H 9.56 5.08 11.31", "H 10.11 1.96 10.71", "H -0.11 4.39 10.36", "H -1.13 2.87 8.72"], "others": ["Hf -1.21 6.27 14.61", "O 7.09 4.43 14.04", "O 2.15 5.60 11.56", "O -3.75 9.23 11.53", "O 9.38 5.55 10.46", "O 3.84 8.84 10.44", "O 3.15 1.72 10.39", "Hf -0.66 10.87 9.98", "O 9.66 1.51 9.98", "O -1.60 8.97 9.92", "O 4.03 5.33 9.88", "O 0.08 5.18 9.82", "Hf 5.03 7.12 9.71", "Hf -1.14 6.98 9.70", "O 5.57 1.43 9.69", "Hf 4.51 3.30 9.69", "Hf 5.18 10.55 9.68", "O 6.29 8.73 9.60", "O 6.45 3.84 9.52", "Hf 7.58 2.02 9.51", "O 0.20 0.11 9.45", "O 0.89 7.48 9.44", "Hf 2.03 5.69 9.40", "Hf -3.61 9.33 9.39", "Hf 1.37 1.74 9.19", "Hf 7.82 5.31 9.13", "Hf 2.09 9.08 9.12", "O 3.12 11.00 8.91", "O 2.38 3.67 8.88", "O -3.21 7.32 8.84", "O -2.37 11.03 8.67", "O 8.73 3.56 8.61", "O 3.27 7.34 8.58", "O 0.43 10.03 8.38", "O -0.28 2.67 8.29", "O 6.11 6.31 8.29", "O -1.11 6.56 7.65", "O 4.47 2.90 7.64", "O 5.13 10.21 7.62", "O 7.22 1.88 7.28", "O 1.64 5.61 7.27", "O -3.96 9.30 7.26", "O 1.72 1.84 7.06", "O 2.42 9.20 7.02", "O 8.08 5.50 7.01", "Hf 8.39 0.10 6.77", "Hf 2.79 3.78 6.76", "Hf -2.81 7.45 6.75", "O -1.56 9.05 6.58", "O 9.66 1.67 6.56", "O 4.05 5.37 6.56", "Hf 8.53 3.48 6.51", "Hf -2.68 10.87 6.48", "Hf 2.93 7.19 6.45", "Hf 0.37 9.62 6.29", "Hf 6.00 5.92 6.25", "O 4.21 0.43 6.24", "Hf -0.29 2.25 6.23", "O 4.89 7.77 6.22", "O -1.39 4.09 6.20", "Hf 5.49 2.03 6.07", "Hf -0.13 5.71 6.07", "Hf 6.14 9.39 6.05", "O 6.49 3.94 5.75", "O 0.89 7.63 5.73"]}, "run_times": ["r²SCAN+rVV10 relaxation of the starting surface in our DFT code, with other functionals' single points (108 atoms): 774 s on 16 vCPUs (AMD EPYC).", "r²SCAN+rVV10 relaxations of a gas in our DFT code, with other functionals' single points, 3 runs (2 to 5 atoms): 191 to 800 s each on 8 vCPUs (AMD EPYC).", "relaxations with the treatment undone, on the learned potential PET-MAD-S (1.6): 44 s on 16 vCPUs (AMD EPYC 9755).", "HSE06 single points in our DFT code, from r²SCAN+rVV10's states (108 atoms): 64 s on one H200.", "basin hopping on the learned potentials PET-MAD-XS and PET-MAD-S (1.6), 2 runs (136 atoms): 3,696 to 4,184 s each on 16 vCPUs (AMD EPYC).", "random changes to structures, with no calculation: 8 s on 4 vCPUs (AMD EPYC).", "relaxations with a learned potential, and not DFT, 5 runs (136 atoms): 2 to 39 s each on one shared H100.", "r²SCAN+rVV10 relaxations of a coverage's candidates in our DFT code, with other functionals' single points (136 atoms): 5,070 s on 16 vCPUs (AMD EPYC).", "r²SCAN+rVV10 relaxations of the surfaces that products leave behind, in our DFT code, with other functionals' single points, 2 runs (131 to 133 atoms): 2,472 to 5,104 s each on 16 vCPUs (Intel Xeon).", "HSE06 single points in our DFT code, from r²SCAN+rVV10's states (136 atoms): 188 s on one H100."]}